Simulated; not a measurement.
{"formula": "BiAsO3", "space_group": "P2_1/c", "property": "refractive index and optical absorption", "method": {"name": "r²SCAN by independent particles, moved to HSE06's gap, without excitons, local fields, phonons or spin–orbit coupling", "program": "dft", "known_error": "In our tests on 54 crystals with direct gaps over 1.2 eV, it missed the refractive index measured below the gap by 3% on average, while Abbe numbers were about a quarter too high, and absorption near the edge was often only half the measured."}, "notes": ["If p, d or f levels of Bi form a band edge, spin–orbit coupling mixes them, which can brighten a weak or forbidden transition, though not one that parity forbids, and can shrink the spread between polarisations.", "The onsets share the error of HSE06's gap. In our tests on 56 compounds of Tl, Pb or Bi, HSE06 without spin–orbit coupling missed the measured gap by 0.5 eV on average, and was usually too wide.", "The remaining notes are on the crystal's structure and ground state.", "With spin–orbit coupling a gap in r²SCAN is usually too narrow, so it needn't be nearer the real one than the gap without."], "caution": "Some of these results are doubtful; see the notes after them.", "structure": {"cell": {"a": 6.751, "b": 7.445, "c": 7.624, "beta": 122.77}, "sites": [["Bi", "4e", 0.2151, 0.2107, 0.325], ["As", "4e", 0.2718, 0.6234, 0.1522], ["O", "4e", 0.0274, 0.7299, 0.5681], ["O", "4e", 0.2125, 0.0024, 0.8157], ["O", "4e", 0.4885, 0.2582, 0.1727]], "relaxed_in": "r²SCAN", "starting_structure": "a calculated one from the Alexandria database"}, "values": {"refractive_index_at_long_wavelengths": 2.2, "electronic_permittivity": 4.86, "refractive_index_at_589_nm": 2.3, "refractive_index_at_589_nm_by_polarisation": {"along b": 2.27, "at 23° from c": 2.3, "at 56° from a": 2.33}, "birefringence_at_long_wavelengths": 0.055, "birefringence_at_589_nm": 0.064, "abbe_number": 17, "onset_of_direct_absorption_at_1_per_μm_eV": 3.49, "onset_above_band_gap_eV": 0.2, "onset_of_direct_absorption_at_10_per_μm_eV": 4.01, "direct_absorption_at_589_nm_per_μm": 0, "efficiency_of_an_ideal_solar_cell_0.5_μm_thick_by_direct_absorption_percent": 1.2}, "ground_state": {"method": "r²SCAN", "program": "dft", "energy_above_hull_meV_per_atom": 52, "magnetic_order": "none"}, "notes_on_the_results": {"notes": ["Every transition is moved up by 0.60 eV, which makes the least direct gap 3.46 eV, as in HSE06. The band gap in HSE06 is 3.29 eV, and without phonons nothing is absorbed between the two.", "The transition across r²SCAN's least direct gap, at Γ, is forbidden or nearly so: its Kane energy 2|p|²/m is under 0.01 eV. The first transition at that point whose mean Kane energy is 1 eV or more lies 0.62 eV higher.", "Some polarisation reaches 1 per μm at 3.46 eV, and at 3.74 eV all of them do, a spread of 0.28 eV. The first polarisation lies along b and the last at 9° from c, 90° apart.", "Up to 10 eV, the mean ε₂, smoothed by 0.1 eV, has peaks of 4.7 at 4.8 eV and 6.3 at 6.4 eV.", "Spin–orbit coupling, which is left out, narrows the least direct gap by 0.35 eV, and may move the onsets by as much. A solar cell's efficiency could be far from this one.", "The remaining notes are on the crystal's structure and ground state.", "The crystal lies 52 meV per atom above another structure of this formula, one built by analogy with a form of SbAsO₃, in space group P2_1/c too but with its atoms arranged differently.", "Without spin–orbit coupling, a wide gap in r²SCAN of an oxide of Bi is typically within about 10% of the measured edge of absorption."]}, "run_times": {"this_property": ["HSE06 single point with band energies (20 atoms, 36 k-points, bands at 6 k-points): 29 s on 16 vCPUs (AMD EPYC).", "r²SCAN single point with independent-particle optics (20 atoms, 48 k-points, 162 bands, k·p interpolation between the k-points): 86 s on 4 vCPUs (AMD EPYC).", "r²SCAN single point with independent-particle optics (20 atoms, 48 k-points, 1 k-point for the optics, 34 empty bands): 26 s on 4 vCPUs (AMD EPYC).", "Together these used 15 vCPU-minutes."]}}